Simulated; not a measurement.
{"formula": "La3Ni8In", "space_group": "R3m", "property": "relaxed structure and formation energy", "method": {"name": "r²SCAN", "program": "dft", "known_error": "On alloys and other crystals with few anions or none in our tests, it missed measured formation enthalpies by 0.05 eV per atom and volumes by 1.5% on average. Its competing phases and elements may have used any of our builds. Put on one zero, their energies agreed within 0.13 meV per atom in nine of ten, but about one magnetic run in fifty ended in another state."}, "notes": ["A learned potential took the relaxation's first steps, and DFT finished it. No distortion of lower symmetry was looked for, except any that an order of spins or orbitals brings, so the crystal may be unstable against one.", "The hull is built from a list of measured and predicted phases of these elements, in the same method. Most of those were relaxed by a learned potential and then loosely by DFT, which in a few left the potential's cell as it was.", "In our tests the cohesive energies of 22 transition metals missed by 0.4 eV per atom on average, and a compound carries its elements' errors in proportion.", "The states at the Fermi level are averaged over about 0.1 eV.", "A label such as La1 counts that element's sites, in the structure's order.", "The formation energy is relative to double hcp La, ferromagnetic fcc Ni and tetragonal In.", "Our list of phases has no other structure of this formula, so none was compared."], "values": {"formation_energy_eV_per_atom": -0.263, "energy_above_hull_meV_per_atom": 65, "cohesive_energy_eV_per_atom": 4.55, "band_gap_eV": 0.0, "states_at_fermi_level_per_eV_per_atom": 0.59, "unenhanced_sommerfeld_coefficient_mJ_per_K2_per_mol_of_atoms": 1.39, "density_g_per_cm3": 8.83, "volume_Å3_per_atom": 15.68, "magnetic_order": "none", "dimensions_of_bonding": 3, "is_polar": true, "nearest_neighbours_Å": {"Ni–Ni": 2.5, "La–Ni": 2.91, "Ni–In": 2.91}, "neighbours": {"La1": "12 Ni (3 at 2.91, 3 at 2.98 and 6 at 2.99 Å), 3 In at 3.08 Å and 1 La at 3.18 Å", "La2": "12 Ni (3 at 2.99, 6 at 3.01 and 3 at 3.08 Å) and 4 La (3 at 3.17 and 1 at 3.18 Å)", "La3": "12 Ni (6 at 2.96, 3 at 3.01 and 3 at 3.16 Å), 1 In at 3.09 Å and 3 La at 3.17 Å", "Ni1": "6 Ni (3 at 2.50 and 3 at 2.55 Å), 3 In at 2.97 Å and 3 La at 2.98 Å [icosahedron]", "Ni2": "6 Ni (3 at 2.59 and 3 at 2.61 Å) and 6 La (3 at 2.99 and 3 at 3.01 Å) [icosahedron]", "Ni3": "6 Ni at 2.50 to 2.61 Å, 4 La (1 at 2.91, 2 at 2.96 and 1 at 3.08 Å) and 2 In at 2.99 Å [icosahedron]", "Ni4": "6 Ni at 2.52 to 2.59 Å, 1 In at 2.91 Å and 5 La (2 at 2.99, 2 at 3.01 and 1 at 3.16 Å) [icosahedron]", "In": "12 Ni (3 at 2.91, 3 at 2.97 and 6 at 2.99 Å) and 4 La (3 at 3.08 and 1 at 3.09 Å)"}, "lowest_mixture_of_other_formulas": [{"formula": "La2Ni7", "space_group": "P6_3/mmc", "share_of_atoms": 0.75, "formation_energy_eV_per_atom": -0.257, "structure_is_from": "the Materials Project"}, {"formula": "LaNiIn", "space_group": "C2/m", "share_of_atoms": 0.25, "formation_energy_eV_per_atom": -0.543, "structure_is_from": "OQMD"}], "energy_above_that_mixture_meV_per_atom": 65}, "structure": {"cell": {"a": 5.089, "c": 25.179}, "sites": [["La", "3a", 0, 0, 0], ["La", "3a", 0, 0, 0.1261], ["La", "3a", 0, 0, 0.5067], ["Ni", "3a", 0, 0, 0.3138], ["Ni", "3a", 0, 0, 0.8146], ["Ni", "9b", 0.1668, 0.8332, 0.9002], ["Ni", "9b", 0.1685, 0.8315, 0.3959], ["In", "3a", 0, 0, 0.6293]], "relaxed_in": "r²SCAN", "before_relaxation": {"source": "a calculated one from the Alexandria database", "space_group": "R3m", "cell": {"a": 5.137, "c": 25.367}, "sites": [["La", "3a", 0, 0, 0], ["La", "3a", 0, 0, 0.1265], ["La", "3a", 0, 0, 0.5069], ["Ni", "3a", 0, 0, 0.3145], ["Ni", "3a", 0, 0, 0.815], ["Ni", "9b", 0.167, 0.833, 0.9001], ["Ni", "9b", 0.1681, 0.8319, 0.3968], ["In", "3a", 0, 0, 0.6298]]}}, "notes_on_the_results": {"notes": ["The relaxed crystal is itself among the listed phases, one from Alexandria.", "No lower state came from starting with parallel or opposed spins."]}, "run_times": {"relaxation_and_ground_state": ["The learned potential PET-OMat, first guess at the structure, which DFT may not use (12 atoms): 13 s on 4 vCPUs (AMD EPYC).", "r²SCAN single point, 8 runs (12 atoms): from 15 s (196 k-points, light settings) to 62 s (196 k-points, spin-polarised, light settings) on 4 vCPUs, summing to 4.6 min.", "r²SCAN single point, 4 runs (spin-polarised, light settings): from 25 s (12 atoms, 196 k-points) to 60 s (24 atoms, 128 k-points) on 16 vCPUs (AMD EPYC), summing to 2.5 min.", "r²SCAN relaxation (12 atoms, 242 k-points, 6 steps): 19 s on 16 vCPUs (AMD EPYC).", "r²SCAN single point with band energies (12 atoms, 256 k-points, bands at 150 k-points): 21 s on 16 vCPUs (AMD EPYC).", "Together these used 69 vCPU-minutes."]}}